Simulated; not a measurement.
{"formula": "EuPd2P2", "space_group": "I4/mmm", "property": "optical response and colour of a metal", "method": {"name": "r²SCAN", "program": "dft", "known_error": "In our tests on 21 metals, its reflectance near 633 nm missed the measured one by 4 percentage points in the median, but by 19 to 28 in copper, TiN and AuAl₂, and in an earlier test by 38 in VN."}, "notes": ["The spectrum is that of independent particles, without local fields or spin–orbit coupling. The free electrons' damping isn't calculated, but taken as 0.1 eV. The transitions between bands are smeared by 0.1 eV, and their lifetimes, which would smooth peaks and dips, are left out.", "A reflectance is a flat surface's at normal incidence, and the colour is that of its mirror reflection in daylight. They and ε are means over polarisations. The film is free-standing and has that mean ε, and the sunlight is AM1.5G. The sphere is far smaller than the wavelength, and a value for a range is a mean over photon energy. The dip is the lowest clear local minimum from 390 to 750 nm, and its place is only rough.", "These are the figures of the magnetic order that is given, and can change much with that order. The plasma energy and colour can be far off if the moments are false. r²SCAN misplaces the f levels of Eu, so the transitions from or to them are unreliable.", "The lowest plasmon is taken as the first energy at which ε₁ rises through zero with an ε₂ under 2, or under 5 if that zero is sharp. The strongest peak of energy loss can lie far higher. Over 8 eV ε₁ often grazes zero, so the plasmon can be many eV wide, and another zero could have counted. Its energy hasn't been tested against measurement.", "The remaining notes are on the crystal's structure and ground state.", "r²SCAN puts Eu's filled 4f levels too high, which narrows the gap of a compound of divalent Eu or closes it, and its volume can be 5% too small.", "r²SCAN can choose the wrong magnetic order in a metal."], "caution": "The crystal's structure or ground state is in some doubt; see the notes after the results.", "values": {"unscreened_plasma_energy_of_free_electrons_eV": 3.73, "polarisation_of_plasmon_and_onset": "along c", "lowest_plasmon_eV": 15.89, "interband_onset_eV": null, "reflectance_percent": {"450 nm": 38, "550 nm": 45, "633 nm": 44, "650 nm": 43}, "permittivity_at_633_nm": {"ε1": 2.3, "ε2": 14}, "dip_in_reflectance": {"wavelength_nm": 700, "reflectance_percent": 42}, "interband_ε2": {"0.5 eV": 62, "0.75 eV": 33, "1 eV": 14, "1.25 eV": 11, "1.5 eV": 13, "2 eV": 15, "3 eV": 8.1, "5 eV": 7.4}, "colour_CIELAB": {"L*": 73, "a*": -2, "b*": 7, "C*": 7}, "sunlight_absorbed_by_an_opaque_piece_percent": 50, "daylight_through_a_10_nm_film_percent": 36, "width_of_hyperbolic_range_eV": null, "absorption_of_a_small_sphere_in_water_um2_per_um3": {"400 to 700 nm": 19, "700 to 1350 nm": 10}, "mean_interband_ε2_from_800_to_2500_nm": 24}, "structure": {"cell": {"a": 4.176, "c": 9.816}, "sites": [["Eu", "2a", 0, 0, 0], ["Pd", "4d", 0, 0.5, 0.25], ["P", "4e", 0, 0, 0.3876]], "relaxed_in": "r²SCAN", "starting_structure": "a calculated one from the Materials Project"}, "ground_state": {"method": "r²SCAN", "program": "dft", "energy_above_hull_meV_per_atom": 0, "magnetic_order": "antiferromagnetic"}, "notes_on_the_results": {"notes": ["The free electrons' plasma energy is 3.73 eV (3.4 across c and 4.2 along c). The plasmon is given for light polarised along c, where the crystal conducts best. That polarisation's ε₁ first rises through zero at 1.41 eV, but with an ε₂ of 19 that is too damped to count as a plasmon. The lowest zero that is sharp, or has little loss, is the plasmon at 15.89 eV.", "Up to 8 eV, the mean ε₂ of the transitions between bands has a local peak of 15 at 2.0 eV. For light polarised along c, the ε₂ of the transitions between bands is already over 1 at 0.3 eV, the lowest energy that is looked at, so no onset is given. A clear window, in which it stays under 1 just above the plasmon, is looked for only where the plasmon lies under 5 eV.", "At 633 nm, by axis, ε is 4.9 + 10i across c and −2.9 + 23i along c. Depending on the polarisation, it reflects 36% across c and 58% along c, a contrast of 22 points.", "The absorption of a small sphere of it in water has no strong, clear peak between 0.5 and 5 eV, but rises to 47 μm² per μm³ by 5 eV. The sphere's plasmon needs ε₁ near −3.5 and a small ε₂.", "From 1.74 eV to 3.34 eV, ε₁ is negative for one polarisation and positive for another, and that is the widest of several such stretches. But to count as hyperbolic it has to be larger in size than ε₂ in both, and no such range is 0.05 eV wide. Within that stretch it comes nearest at 2.62 eV, where ε is 4.6 + 6.8i across c and −6.1 + 8.8i along c.", "The order of its spins splits polarisations that the structure makes alike, so its contrast between polarisations and any hyperbolic range may owe something to that order, and aren't given as values.", "The remaining notes are on the crystal's structure and ground state.", "Learned potentials relaxed some other structures of this formula and put them higher, and DFT didn't calculate them, so one may still be lower."]}, "run_times": {"this_property": ["r²SCAN single point with independent-particle optics (10 atoms, 576 k-points, 95 empty bands, spin-polarised): 99 min on 16 vCPUs (AMD EPYC)."]}}